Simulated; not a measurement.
{"formula": "TlAgTcCl6", "space_group": "P-31c", "property": "band gap", "method": {"name": "HSE06, without phonons or spin–orbit coupling", "program": "dft", "known_error": "In our one test on a magnet of a 4d or 5d metal HSE06's gap was about 2 eV wider than the measured one, and in 44 magnetic insulators of 3d metals it missed by 0.7 eV on average."}, "notes": ["Whether the gap is direct is judged in the zone of the magnetic cell, which is twice as large as the crystal's primitive cell and folds its bands.", "Spin–orbit coupling, which is left out, may change this gap.", "The remaining notes are on the crystal's structure and ground state.", "r²SCAN+rVV10 can choose the wrong magnetic order, or give one to a crystal that really has none."], "structure": {"cell": {"a": 6.785, "c": 12.601}, "sites": [["Tl", "2b", 0, 0, 0], ["Ag", "2c", "1/3", "2/3", 0.25], ["Tc", "2d", "2/3", "1/3", 0.25], ["Cl", "12i", 0.0406, 0.3934, 0.641]], "relaxed_in": "r²SCAN+rVV10", "starting_structure": "a calculated one from the Alexandria database"}, "values": {"band_gap_eV": 2.27, "gap_type": "indirect", "least_direct_gap_eV": 2.34, "band_gap_with_spin_orbit_eV": null}, "ground_state": {"method": "r²SCAN+rVV10", "program": "dft", "energy_above_hull_meV_per_atom": 65, "band_gap_eV": 1.34, "band_gap_with_spin_orbit_eV": 1.3, "magnetic_order": "antiferromagnetic"}, "notes_on_the_results": {"notes": ["HSE06 with spin–orbit coupling isn't set up here for magnets. The change that the coupling makes in r²SCAN+rVV10 would leave a gap of 2.23 eV, but what it does to this partly filled shell there needn't hold in HSE06."]}, "run_times": {"this_property": ["HSE06 single point with band energies (36 atoms, 6 k-points, bands at 8 k-points, spin-polarised): 2.1 min on 32 vCPUs (Intel Xeon)."]}}